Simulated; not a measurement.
{"formula": "Ca2InNbO6", "space_group": "P2_1/c", "property": "the electronic and static permittivities, Born charges and optical vibrations at Γ", "method": {"name": "the dielectric response, starting from the crystal as relaxed in LDA", "program": "our DFT code", "run_in": "LDA", "as_run": ["Our DFT code calculated the response to a field and the vibrations at Γ by perturbation theory in LDA, for the relaxed crystal."], "by_quantity": ["birefringence: LDA, of the electrons alone, at long wavelengths; in size", "refractive index: LDA, of the electrons alone, at long wavelengths"], "in_general": "Perturbation theory gives the electronic permittivity and, except in most magnets, the Born charges. Where it can't take the ground state's functional, another stands in. Harmonic vibrations give the ions' part. Against measurements, r²SCAN's electronic permittivity was typically 5% off (HSE06's 2%), at worst 31% high or 66% low, and the top frequency 3%. Across 120 crystals, r²SCAN's static permittivity was typically 4% off below 20, and 21% above. Our DFT code gives the electrons' response and force constants. A repeat uses VASP. Our own scripts take slopes where runs give only forces or Berry phases, impose symmetry and sum rules, find the modes, and apply Gonze and Lee's formulas."}, "notes": ["Our DFT code calculated the response to a field and the vibrations at Γ by perturbation theory in LDA, for the relaxed crystal."], "structure": {"cell": {"a": 5.428, "b": 5.661, "c": 9.527, "beta": 125.01}, "sites": [["Ca", "4e", 0.2631, -0.0583, 0.7467], ["In", "2a", 0, 0, 0], ["Nb", "2d", 0.5, 0, 0.5], ["O", "4e", 0.1495, -0.0436, 0.2607], ["O", "4e", 0.2595, 0.1888, 0.5534], ["O", "4e", 0.3788, 0.7116, 0.5632]], "relaxed_in": "LDA", "starting_structure": "a measured one from the Crystallography Open Database"}, "values": {"electronic_permittivity": 4.81, "static_permittivity": 26.2, "refractive_index": 2.193, "birefringence": 0.036, "lowest_optical_vibration_at_Γ_in_cm⁻¹": 91, "highest_vibration_at_Γ_without_the_longitudinal_shift_in_cm⁻¹": 778, "highest_vibration_at_Γ_with_the_longitudinal_shift_in_cm⁻¹": 778}, "notes_on_the_results": {"notes": ["Electronic permittivity ε∞, with the ions held: 4.88 along b, and from 4.72 to 4.83 in the plane of a and c, with a mean of 4.81. Well below the gap and above the vibrations, the mean gives a refractive index of 2.193, and the birefringence is 0.036.", "Born charges in e, as means over directions: Ca +2.44 (principal values +2.25, +2.39 and +2.68), In +3.94, Nb +6.74, O1 −2.59 (principal values −4.06, −2.04 and −1.68), O2 −2.58 (principal values −4.04, −1.91 and −1.77), O3 −2.61 (principal values −4.23, −1.84 and −1.76).", "Static permittivity, with the ions free and the cell held: 22.5 along b, and from 22.2 to 33.9 in the plane of a and c, with a mean of 26.2. Of the 21.4 that the ions add to the mean, 3.41 comes from the vibration at 104 cm⁻¹ (kinetic energy 39% In, 38% O and 18% Nb), 2.61 from that at 201 cm⁻¹ (55% O, 26% In and 12% Nb) and 2.23 from that at 145 cm⁻¹ (34% Ca, 32% In and 28% O). The polar vibrations' mean frequency, weighted by what each adds and taken over inverse squares, is 172 cm⁻¹.", "Optical vibrations at Γ, without the longitudinal shift, run from 91 to 778 cm⁻¹, and number 57. The lowest one's kinetic energy is 32% O, 29% Nb, 25% In and 14% Ca, and the highest one's 100% O. With the field that a long polar wave brings, the polar vibrations reach 741 cm⁻¹ at most, so the highest frequency is still the 778 of one that isn't polar."]}, "run_times": {"this_calculation": ["Our DFT code, LDA DFPT Γ-point phonons, permittivity and Born charges with their ground state (20 atoms, 36 k-points, 144-point k-mesh for the field's response in a reduced basis): 1.7 min on 16 vCPUs (AMD EPYC)."]}}